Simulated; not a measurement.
{"formula": "KEuCr2O8", "space_group": "C2/m", "property": "relaxed structure and formation energy", "method": {"name": "r²SCAN", "program": "our DFT code", "known_error": "On oxides and halides in our tests, it missed measured formation enthalpies by 0.07 eV per atom and volumes by 1% on average. Its competing phases and elements may have used any of our builds. Put on one zero, their energies agreed within 0.13 meV per atom in nine of ten, but about one magnetic run in fifty ended in another state."}, "notes": ["A learned potential took the relaxation's first steps, and DFT finished it. No distortion of lower symmetry was looked for, except any that an order of spins or orbitals brings, so the crystal may be unstable against one.", "The hull is built from a list of measured and predicted phases of these elements, in the same method. Most of those were relaxed by a learned potential and then loosely by DFT, which in a few left the potential's cell as it was.", "In our tests the cohesive energies of 22 transition metals missed by 0.4 eV per atom on average, and a compound carries its elements' errors in proportion.", "A label such as O1 counts that element's sites, in the structure's order.", "r²SCAN puts Eu's filled 4f levels too high, which narrows the gap of a compound of divalent Eu or closes it, and its volume can be 5% too small. It also binds trivalent Eu too weakly, by about 0.6 eV for each Eu atom beyond its usual error, in our test against measurement.", "Beside the open 4f shell of trivalent Ce, Eu or Yb, the gap in r²SCAN usually opens at the 4f levels, and was 4 to 8 times too narrow in our tests on five oxides.", "r²SCAN can choose the wrong magnetic order, or give one to a crystal that really has none."], "caution": "Some of these results are doubtful; see the notes after them.", "values": {"formation_energy_eV_per_atom": -2.24, "energy_above_hull_meV_per_atom": 1, "cohesive_energy_eV_per_atom": 4.97, "band_gap_eV": 0.68, "gap_is_direct": false, "least_direct_gap_eV": 0.77, "density_g_per_cm3": 3.35, "volume_Å3_per_atom": 17.49, "magnetic_order": "ferromagnetic", "kind_of_order_is_decided_in_this_method": false, "net_moment_μB_per_formula_unit": 6.0, "dimensions_of_bonding": 3, "is_polar": false, "nearest_neighbours_Å": {"Cr–O": 1.59, "Eu–O": 2.3, "K–O": 2.8}, "neighbours": {"K": "10 O (4 at 2.80, 2 at 2.83 and 4 at 3.49 Å) [2 more O at 4.18 Å]", "Eu": "6 O (2 at 2.30 and 4 at 2.31 Å) [EuO₆ octahedron, angles 84 to 96°]", "Cr": "4 O (1 at 1.59, 1 at 1.64 and 2 at 1.66 Å) [CrO₄ tetrahedron]", "O1": "1 Cr at 1.64 Å and 1 Eu at 2.30 Å", "O2": "1 Cr at 1.59 Å and 3 K (1 at 2.83 and 2 at 3.49 Å)", "O3": "1 Cr at 1.66 Å, 1 Eu at 2.31 Å and 1 K at 2.80 Å"}, "shortest_distances_of_other_pairs_Å": {"Eu–Cr": 3.63, "K–Cr": 3.79}, "lowest_mixture_of_other_formulas": [{"formula": "EuCrO4", "space_group": "I4_1/amd", "share_of_atoms": 0.5, "formation_energy_eV_per_atom": -2.618, "structure_is_from": "the Materials Project"}, {"formula": "K2Cr2O7", "space_group": "C2/c", "share_of_atoms": 0.458, "formation_energy_eV_per_atom": -2.031, "structure_is_from": "the Materials Project"}, {"formula": "O2", "space_group": "C2/m", "share_of_atoms": 0.042, "formation_energy_eV_per_atom": -0.028, "structure_is_from": "the Materials Project"}], "energy_above_that_mixture_meV_per_atom": 1}, "structure": {"cell": {"a": 8.933, "b": 5.834, "c": 8.062, "beta": 92.2}, "sites": [["K", "2a", 0, 0, 0], ["Eu", "2c", 0, 0, 0.5], ["Cr", "4i", 0.3776, 0, 0.7267], ["O", "4i", 0.2509, 0, 0.5732], ["O", "4i", 0.3012, 0, 0.9023], ["O", "8j", 0.0181, 0.2659, 0.2893]], "relaxed_in": "r²SCAN", "before_relaxation": {"source": "a guess, made by putting other elements into another crystal's structure, and relaxing or resizing it with learned potentials", "space_group": "P-3", "cell": {"a": 5.662, "c": 7.817}, "sites": [["K", "1a", 0, 0, 0], ["Eu", "1b", 0, 0, 0.5], ["Cr", "2d", "1/3", "2/3", 0.2344], ["O", "2d", "1/3", "2/3", 0.0289], ["O", "6g", 0.1527, 0.3492, 0.3064]]}}, "repeats": [{"of": "relaxation and ground state", "report": ["VASP relaxed KEuCr₂O₈ again in r²SCAN, from our DFT code's structure but with its own starting spins, with VASP's own PAW files and energies of the elements. Our DFT code's values are in brackets.", "It has space group C2/m, with a = 8.934 Å (8.933 Å), b = 5.835 Å (5.834 Å), c = 8.064 Å (8.062 Å), β = 92.23° (92.20°), and no atom shifted by more than 0.003 Å within the cell.", "Formation energy: −2.252 eV per atom (−2.240).", "Volume: 17.50 Å³ per atom (17.49).", "Net moment: 6.00 μB per formula unit (6.00).", "Largest site moment: 5.96 μB (5.94).", "Magnetism: undecided, since the lowest states are too close to rank with confidence. One has opposed spins and no net moment, and the results here are for another, which is ferromagnetic, with a net moment of 6.00 μB per formula unit (μ₀M = 0.333 T). The moments within atomic spheres, whose radii are about 0.4 of each atom's shortest bond and so grow with it, are Eu 5.96 μB.", "No state is clearly lower than this one, of those found from four collinear starts. On the structure relaxed from parallel spins, rougher runs with fewer k-points give the states these energies in meV per Eu, by the share of Eu–Eu pairs that are opposed: half at 5.34 Å and all at 8.06 Å, −22; none at 5.34 Å and all at 8.06 Å, −13.8; parallel, 0; all at 5.34 Å and none at 8.06 Å, +1.5. With the full k-points, and relaxed only where that promised a gain, the best other state (none at 5.34 Å and all at 8.06 Å) lies 1.9 meV per Eu lower. That is within these runs' error, and here parallel spins are shown.", "The rougher runs and the final ones disagree by far more than their k-points explain, so they probably reached different fillings of the orbitals. So the differences from parallel spins in the list aren't couplings of the spins and aren't counted as such, and the order is in doubt.", "VASP gave no result for the bands, so that hasn't been repeated."], "run_times": {"this_calculation": ["The learned potential PET-OMat, finite-difference Hessian to precondition DFT's relaxation (24 atoms): 17 s on 4 vCPUs (Intel Xeon)."]}}], "notes_on_the_results": {"notes": ["The crystal's relaxation began in space group P-3 with 12 atoms in the primitive cell, and didn't keep that symmetry.", "Through its 6 O, Eu shares corners with 6 Cr. Through its 4 O, Cr shares corners with 3 Eu. That count leaves out K.", "The formation energy is relative to bcc K, distorted bcc Eu (antiferromagnetic in r²SCAN), antiferromagnetic bcc Cr and O₂ molecules.", "Another structure of this formula, one built by analogy with a form of KBiCr₂O₈, in space group P-3, lies 7 meV per atom above the crystal.", "Its Eu has a moment of about 6 μB, which marks it as trivalent, or nearly so. The real trivalent ion has no moment in its ground state, since its orbital moment, which is left out here, cancels its spin. r²SCAN also puts its one empty majority-spin 4f level at or just above the Fermi level, which closes any real gap or makes it far too narrow.", "The magnetic order is undecided, since an order that lay near or below parallel spins in rougher runs has no final run on this structure.", "The band gap is indirect, from the zone-boundary point k = (1, 0, 0) to the zone-boundary point k = (0, 0, 0.5). Both edges of the gap belong to the majority spin. The least direct gap within one spin lies at the zone-boundary point k = (0, 0, 0.5). Here k is in the reciprocal axes of the conventional cell."]}, "run_times": {"relaxation_and_ground_state": ["The learned potential PET-OMat, first guess at the structure, which DFT may not use (12 atoms): 10 s on 4 vCPUs (Intel Xeon).", "Our DFT code, r²SCAN single point, 6 runs (12 atoms, spin-polarised): from 25 s (81 k-points, light settings) to 55 s (48 k-points) on 4 vCPUs, summing to 3.8 min.", "Our DFT code, r²SCAN single point, 3 runs (spin-polarised): from 9 s (24 atoms, 50 k-points, light settings) to 20 s (12 atoms, 192 k-points) on 16 vCPUs, summing to 45 s.", "Our DFT code, r²SCAN relaxation, 3 runs (12 atoms, spin-polarised): from 1.8 min (81 k-points, 16 steps) to 2.7 min (144 k-points, 16 steps) on 16 vCPUs (AMD EPYC), summing to 6.3 min.", "Our DFT code, r²SCAN single point, 8 runs (spin-polarised): from 7 s (24 atoms, 50 k-points, light settings) to 27 s (24 atoms, 72 k-points, light settings) on 16 vCPUs (AMD EPYC), summing to 2.1 min.", "Our DFT code, r²SCAN single point, 4 runs (12 atoms, spin-polarised, light settings): from 16 s to 40 s (both of those: 81 k-points) on 4 vCPUs, summing to 1.7 min.", "Our DFT code, r²SCAN relaxation, 5 runs (24 atoms, spin-polarised): from 16 s (48 k-points, 2 steps) to 85 s (48 k-points, 19 steps) on 16 vCPUs (AMD EPYC), summing to 3.3 min.", "Our DFT code, r²SCAN single point with band energies, 2 runs (12 atoms, 196 k-points, spin-polarised): 19 s (bands at 46 k-points) and 48 s (bands at 315 k-points) on 16 vCPUs.", "Together these used 4.0 vCPU-hours."]}}